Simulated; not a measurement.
{"property": "core-level binding energies and their shifts (XPS)", "surface": "bare rutile SnO₂(110)", "species": "What this step leaves on the surface.", "step": "Dissociative adsorption, on bare rutile SnO₂(110): HfCl₄ dissociates at its bond to Cl", "equation": "HfCl₄ → HfCl₃* + Cl*", "notation": "A star marks what is bound to the surface.", "molecules": ["HfCl₄, hafnium tetrachloride"], "structure_from": "r²SCAN+rVV10 in our DFT code relaxed it, after a search with a learned potential. In that functional the step's energy is -4.23 eV, where a negative one is downhill. That doesn't show that the step occurs, and the product may have lower forms.", "series": ["Core levels after a step on several surfaces: HfCl₄ dissociates at its bond to Cl, changing the surface", "Core levels after a step on bare rutile SnO₂(110): MCl₄ dissociates at its bond to Cl, changing the central atom M", "Core levels after a step on bare rutile SnO₂(110): HfL₄ dissociates at its bond to L, changing the ligand L"], "slab": "The slab was cut from the bulk crystal, with 4 trilayers, of which the lowest 2 are held. Its back is bare and relaxed. Here its cell has 96 O, 48 Sn, Hf and 4 Cl in all, on 1.29 nm², which makes 0.78 of the added species per nm². Binding on this face changes with the number of layers. On the bare slab, split water is bound about 0.1 eV (6%) more weakly than with five or six.", "definition": "A binding energy is the energy that takes one electron out of that atom's core shell, with the other electrons relaxed and the nuclei held, as in the main line of an X-ray photoelectron spectrum (XPS). It counts from the clean face's vacuum level, with the substrate's own lines held where they are on the clean face, as spectra are aligned in practice. A measured spectrum counts from the sample's Fermi level, and so lies several eV lower, so it's the distances between the lines here, the substrate's included, that compare with one. A shift is this line less the other, so that a positive one is a higher binding energy. Its initial-state part is the change in the depth of the shell's Kohn–Sham level without a hole, and its final-state part is the rest, which is negative where the hole is better screened. Satellites, multiplets and vibrations are left out.", "method": "Plane-wave PAW DFT in VASP 6.6.1, in r²SCAN, HSE06 and PBEsol, all on that one structure, with a cutoff of 450 eV, real-space projectors, Gaussian smearing of 0.05 eV, the Γ point, and the Coulomb kernel cut off across the vacuum. The PAW files are O, Sn_d, Hf_sv_GW and Cl_GW. Each energy is the difference of two self-consistent total energies, with and without the hole (ΔSCF). The hole is spherical and has no spin, and the rest of the core is frozen. The runs have no spin. The electron leaves the slab. Our own classical correction turns the thin slab, with a hole in every cell, into a thick solid with one hole. It treats the hole as a charge in a layered dielectric (after Komsa and Pasquarello, Phys. Rev. Lett. 110, 095505, 2013), whose permittivity is the slab's own answer to a field in r²SCAN. With a hole the bands' fillings are held, with few or no empty bands, so VASP's warnings of too few bands and of their order are expected. The energy is minimised until a step gains under 3 meV, or for at most 16 steps (twice, if those still gain over 30), in PBEsol from the ground state's orbitals, and then in each other functional from the last one's. That aims at the state which grows out of the ground state, though where the hole pulls an empty level down, electrons can drift into it. Charges are Bader's, from critic2, and count the hole's own. They're only a rough guide to a shift, since a hole makes its atom's basin swell, and the border between two atoms of one element moves easily. So a species' gain of Bader electrons overstates what the hole draws from the slab, most of all where its atom is bonded to the surface. A bond here is a distance within about 0.4 Å of the sum of two covalent radii.", "scale": "The calculation gives only differences, so each functional is made to match one measured line of each element, which no shift depends on: Hf 4f7/2 at 14.2 eV from the Fermi level in hafnium (as given by the X-Ray Data Booklet), with HSE06 made to match r²SCAN on HfCl4 gas instead; Cl 2p3/2 at 207.39 eV in HCl gas (as given by Beach, 1985); Sn 3d5/2 at 484.9 eV from the Fermi level in white tin (as given by the X-Ray Data Booklet), with HSE06 made to match r²SCAN on SnMe4 gas instead; O 1s at 539.9 eV in H2O gas (as given by Ozaki et al., 2016). ", "known_errors": "Our lab check was on OH, water and small molecules on oxides, half of them on TiO₂. r²SCAN missed 14 measured shifts between two lines of one element in one sample by 0.30 eV on average, or 11% of their mean size (HSE06 by 0.31 eV and PBEsol by 0.29 eV), and by 1.1 at most, and had the right sign in 14 of the 14 of 0.2 eV or more. It missed 4 distances between lines of unlike elements by 0.34 eV on average, or 0.16% (HSE06 by 0.26 eV and PBEsol by 0.53 eV), and by 0.5 at most. That met our own marks. It had no case like this one, with such a species on this sort of substrate, so these values' errors may be larger. A transition metal's own line in a compound is less sure: r²SCAN missed 6 measured shifts of Ti, Cr, Fe and Co between gases by 0.45 eV on average, or 18% (HSE06 by 0.30 eV). The scale of Hf and Sn is set in a metallic crystal, and carries over to other materials less well. On such scales r²SCAN's binding energies of gases were off from measurements by -0.1 to +0.1 eV for Sn, -1.2 to -0.3 eV for Ti, -1.1 to -0.3 eV for Cr, +0.3 to +0.4 eV for Fe and +0.2 to +0.9 eV for Co (at most 0.3%), and no other element was tested. A distance between such a line and another element's has that error too, and shifts between like compounds should be surer. On the molecules by which we chose the PAW files, r²SCAN's shifts differed on average from those of all-electron PySCF, whose whole core relaxes, by 0.04 eV for Hf (2%; 3 molecules; 0.25 eV in the final-state part alone), 0.09 eV for Cl (3%; 7 molecules; 0.03 eV in the final-state part alone), 0.03 eV for Sn (1%; 5 molecules; 0.17 eV in the final-state part alone) and 0.03 eV for O (2%; 8 molecules; 0.05 eV in the final-state part alone). In tests on a few insulators and semiconductors, a line moved by 0.03 eV on average and 0.16 at most with the holes twice as far apart, at the same coverage (21 holes, in PBEsol); by 0.03 eV on average and 0.10 at most with a thicker slab (9 holes, in PBEsol); by 0.01 eV on average and 0.08 at most with a finer k-mesh (15 holes, in PBEsol); by 0.03 eV on average and 0.13 at most with a cutoff of 600 eV and exact projectors (9 holes, in r²SCAN). Between our thin slabs of one compound, the distance of the substrate's own lines from each other varies by up to about 0.4 eV (0.7 in SrTiO₃). No shift of a surface species from a free molecule was checked against measurements, and such a one also has the error of the face's vacuum level. The lines are for this coverage, and include the field of the species in the other cells. In three PBEsol tests outside metals, a quarter of the coverage moved a line by 0.14 to 0.37 eV, or 14 to 27% of the species' change to the vacuum level. A line also depends on its structure: bonds 0.02 Å shorter moved one molecule's Hf 4f by 0.22 eV.", "substrate": {"about": "Its own lines are of a hole on one atom near the clean slab's middle, which is only 6 Å under its outermost atoms, moved by their initial-state shifts to the mean of that element's atoms there.", "binding_energy_eV": {"Sn 3d5/2": {"r²SCAN": 492.99, "HSE06": 493.2, "PBEsol": 492.61}, "O 1s": {"r²SCAN": 536.94, "HSE06": 537.0, "PBEsol": 536.83}}, "standard_deviation_of_those_atoms'_levels_in_r²SCAN_eV": {"Sn": 0.11, "O": 0.06}, "electronic_permittivity_in_the_slab's_middle_in_r²SCAN": 4.1, "change_of_the_vacuum_level_from_the_clean_face's_in_r²SCAN_eV": 0.1}, "lines": [{"line": "Hf 4f7/2", "atom": "Hf1", "which_is": "Hf in Cl3Hf, bonded to 3 Cl, and to 3 O of the surface", "atoms_like_it_with_itself": 1, "bond_lengths_ang": {"Cl": [2.3, 2.54, 2.54], "surface O": [2.03, 2.04, 2.41]}, "height_over_the_clean_face's_outermost_heavy_atom_ang": 1.0, "binding_energy_eV": {"r²SCAN": 23.55, "HSE06": 23.63, "PBEsol": 22.99}, "shifts": [{"from": "free HfCl4's Hf bonded to 4 Cl", "eV": {"r²SCAN": -0.72, "HSE06": -0.63, "PBEsol": -0.9}, "initial-state_part_in_r²SCAN_eV": 0.52, "final-state_part_in_r²SCAN_eV": -1.24}], "in_r²SCAN": {"bader_charge_without_and_with_the_hole_e": [2.49, 2.55], "species'_gain_of_bader_electrons_with_the_hole": 0.49, "correction_for_the_hole's_images_already_included_eV": 3.09}}, {"line": "Cl 2p3/2", "atom": "Cl2", "which_is": "Cl, bonded to Sn of the surface", "atoms_like_it_with_itself": 1, "bond_lengths_ang": {"surface Sn": [2.36]}, "height_over_the_clean_face's_outermost_heavy_atom_ang": 1.0, "binding_energy_eV": {"r²SCAN": 204.2, "HSE06": 204.28, "PBEsol": 204.09}, "shifts": [{"from": "free HfCl4's Cl bonded to Hf", "eV": {"r²SCAN": -1.93, "HSE06": -1.87, "PBEsol": -2.05}, "initial-state_part_in_r²SCAN_eV": -0.66, "final-state_part_in_r²SCAN_eV": -1.27}], "in_r²SCAN": {"bader_charge_without_and_with_the_hole_e": [-0.58, 0.1], "species'_gain_of_bader_electrons_with_the_hole": 0.26, "correction_for_the_hole's_images_already_included_eV": 3.02}}, {"line": "Cl 2p3/2", "atom": "Cl3", "which_is": "Cl in Cl3Hf, bonded to Hf, and to Sn of the surface", "atoms_like_it_with_itself": 2, "bond_lengths_ang": {"Hf": [2.54], "surface Sn": [2.56]}, "height_over_the_clean_face's_outermost_heavy_atom_ang": 1.1, "binding_energy_eV": {"r²SCAN": 205.47, "HSE06": 205.56, "PBEsol": 205.3}, "shifts": [{"from": "free HfCl4's Cl bonded to Hf", "eV": {"r²SCAN": -0.66, "HSE06": -0.59, "PBEsol": -0.84}, "initial-state_part_in_r²SCAN_eV": 0.72, "final-state_part_in_r²SCAN_eV": -1.38}], "in_r²SCAN": {"bader_charge_without_and_with_the_hole_e": [-0.61, 0.06], "species'_gain_of_bader_electrons_with_the_hole": 0.27, "range_of_the_like_atoms'_initial-state_shifts_from_this_one_eV": [0.0, 0.05], "correction_for_the_hole's_images_already_included_eV": 3.06}}, {"line": "Cl 2p3/2", "atom": "Cl4", "which_is": "Cl in Cl3Hf, bonded to Hf", "atoms_like_it_with_itself": 1, "bond_lengths_ang": {"Hf": [2.3]}, "height_over_the_clean_face's_outermost_heavy_atom_ang": 3.2, "binding_energy_eV": {"r²SCAN": 205.17, "HSE06": 205.26, "PBEsol": 205.05}, "shifts": [{"from": "free HfCl4's Cl bonded to Hf", "eV": {"r²SCAN": -0.96, "HSE06": -0.89, "PBEsol": -1.09}, "initial-state_part_in_r²SCAN_eV": 0.11, "final-state_part_in_r²SCAN_eV": -1.07}], "in_r²SCAN": {"bader_charge_without_and_with_the_hole_e": [-0.58, 0.13], "species'_gain_of_bader_electrons_with_the_hole": 0.29, "correction_for_the_hole's_images_already_included_eV": 3.33}}, {"line": "Sn 3d5/2", "atom": "Sn5", "which_is": "surface Sn bonded to 5 O, and to Cl of the species", "atoms_like_it_with_itself": 1, "bond_lengths_ang": {"O": [2.06, 2.07, 2.09, 2.11, 2.12], "species Cl": [2.36]}, "height_over_the_clean_face's_outermost_heavy_atom_ang": -1.3, "binding_energy_eV": {"r²SCAN": 493.21, "HSE06": 493.4, "PBEsol": 492.81}, "shifts": [{"from": "the substrate's own line", "eV": {"r²SCAN": 0.22, "HSE06": 0.2, "PBEsol": 0.2}, "initial-state_part_in_r²SCAN_eV": 0.13, "final-state_part_in_r²SCAN_eV": 0.09}], "in_r²SCAN": {"bader_charge_without_and_with_the_hole_e": [2.47, 2.74], "correction_for_the_hole's_images_already_included_eV": 2.86}}, {"line": "Sn 3d5/2", "atom": "Sn6", "which_is": "surface Sn bonded to 5 O, and to Cl of the species", "atoms_like_it_with_itself": 2, "bond_lengths_ang": {"O": [2.03, 2.04, 2.05, 2.06, 2.12], "species Cl": [2.56]}, "height_over_the_clean_face's_outermost_heavy_atom_ang": -1.5, "binding_energy_eV": {"r²SCAN": 493.51, "HSE06": 493.73, "PBEsol": 493.08}, "shifts": [{"from": "the substrate's own line", "eV": {"r²SCAN": 0.52, "HSE06": 0.53, "PBEsol": 0.48}, "initial-state_part_in_r²SCAN_eV": 0.49, "final-state_part_in_r²SCAN_eV": 0.03}], "in_r²SCAN": {"bader_charge_without_and_with_the_hole_e": [2.49, 2.76], "correction_for_the_hole's_images_already_included_eV": 2.86}}, {"line": "O 1s", "atom": "O7", "which_is": "surface O bonded to 3 Sn, and to Hf of the species", "atoms_like_it_with_itself": 1, "bond_lengths_ang": {"Sn": [2.12, 2.13, 2.15], "species Hf": [2.41]}, "height_over_the_clean_face's_outermost_heavy_atom_ang": -1.3, "binding_energy_eV": {"r²SCAN": 537.43, "HSE06": 537.5, "PBEsol": 537.32}, "shifts": [{"from": "the substrate's own line", "eV": {"r²SCAN": 0.49, "HSE06": 0.5, "PBEsol": 0.49}, "initial-state_part_in_r²SCAN_eV": 0.59, "final-state_part_in_r²SCAN_eV": -0.1}], "in_r²SCAN": {"bader_charge_without_and_with_the_hole_e": [-1.31, -0.83], "correction_for_the_hole's_images_already_included_eV": 2.89}}, {"line": "O 1s", "atom": "O8", "which_is": "surface O bonded to 2 Sn, and to Hf of the species", "atoms_like_it_with_itself": 2, "bond_lengths_ang": {"Sn": [2.11, 2.18], "species Hf": [2.03]}, "height_over_the_clean_face's_outermost_heavy_atom_ang": -0.1, "binding_energy_eV": {"r²SCAN": 536.93, "HSE06": 536.99, "PBEsol": 536.88}, "shifts": [{"from": "the substrate's own line", "eV": {"r²SCAN": -0.01, "HSE06": -0.01, "PBEsol": 0.05}, "initial-state_part_in_r²SCAN_eV": -0.01, "final-state_part_in_r²SCAN_eV": 0.0}], "in_r²SCAN": {"bader_charge_without_and_with_the_hole_e": [-1.26, -0.78], "correction_for_the_hole's_images_already_included_eV": 2.96}}], "agreement_of_the_functionals": {"shifts_whose_sign_they_agree_on": 7, "shifts_whose_sign_they_disagree_on": 0, "other_shifts_within_0.1_eV_of_zero_in_one_or_more": 1, "their_mean_span": "0.13 eV, or 19% of the shifts' mean size"}, "clean_face's_top_atoms'_binding_energies_in_r²SCAN_eV": ["O bonded to 2 Sn, 0.0 Å deep: 535.38", "Sn bonded to 6 O, 1.2 Å deep: 492.40", "O bonded to 3 Sn, 1.3 Å deep: 537.41", "Sn bonded to 5 O, 1.6 Å deep: 493.82", "O bonded to 3 Sn, 2.6 Å deep: 536.42"], "structure": {"about": "In Å, with z along the outward normal. The atoms with lines are numbered, and the rest of the species and the slab's nearest atoms follow.", "cell_ang": [[11.709, 0.0, 0.0], [4.018, 10.997, 0.0], [0.0, 0.0, 27.0]], "atoms": ["Hf1 0.00 0.00 0.00", "Cl2 1.32 -4.51 0.04", "Cl3 0.27 2.52 0.11", "Cl4 0.41 -0.59 2.19", "Sn5 1.33 -4.68 -2.31", "Sn6 0.09 2.72 -2.44", "O7 -0.46 0.68 -2.26", "O8 -0.54 -1.66 -1.04", "Cl -2.46 0.61 0.11", "O -1.94 2.79 -2.37", "O 0.11 2.68 -4.48", "O 1.76 -0.06 -1.02", "O 0.72 4.66 -2.29", "O 0.67 -6.63 -2.35", "O 2.15 2.57 -2.38", "O 3.40 -4.75 -2.38", "O -0.76 -4.49 -2.35", "Sn 0.76 -1.06 -2.60", "O 1.94 -2.66 -2.44", "O 1.30 -4.65 -4.43", "Sn -2.58 0.86 -2.43", "Sn -1.97 -2.83 -2.18", "O -0.69 -1.95 -3.64", "O -3.15 -1.13 -2.38", "O 2.10 -0.01 -3.64", "O -2.53 0.83 -4.47", "Sn -1.31 -6.45 -2.58", "Sn 3.96 -2.85 -2.58", "O -4.62 0.93 -2.28", "O -3.24 -3.69 -0.96", "O -0.04 0.08 -5.64", "O 5.87 -5.55 -3.60", "O -4.46 3.58 -3.60"]}, "run_times": ["the ground state of a slab in VASP, in PBEsol and then r²SCAN and then HSE06, with its answer to a field (149 atoms): 6,780 s on 16 vCPUs (AMD EPYC).", "a core hole of a slab in VASP, in PBEsol and then r²SCAN and then HSE06, 8 runs (149 atoms): 2,854 to 5,665 s each on 16 vCPUs (AMD EPYC, Intel Xeon)."]}